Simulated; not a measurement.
{"material": "amorphous SiO₂/largely crystalline HfO₂ with an oxide layer of 50% Nb and 50% Sc", "family": "dipole layers between amorphous silica and largely crystalline hafnia", "design": {"dopant": "Sc", "codopant": "Nb", "share": 50}, "added_cations_1e14_per_cm2": {"Nb": 3.63, "Sc": 3.63}, "method": "Learned potentials made this structure. NEP89 quenched the two films, and PET-MAD relaxed them, and then, with every mass set to 25 u, melted the middle of the stack at 5000 K, held it at 3200 K for 4.5 ps, cooled it to 1400 K in 9 ps and then to 100 K, and relaxed it. r²SCAN at 500 eV (PAW, Γ point, dipole correction) then relaxed it for up to 12 steps, towards 0.12 eV/Å. Atoms tagged 0 stayed where the potentials put them, and those tagged 2 moved as one body. The undoped stacks' and crystalline oxides' values were calculated beforehand in the DFT code, with the same PAW files. A threshold shift is the vacuum step of a blank, which is the same stack with a layer of HfO₂, less this stack's.", "check_against_measurements": "This method missed its check: for six elements, differences between mean shifts were 0.32 V off, where 0.25 was allowed and predicting no change gives 0.44. That supports a large change's direction, and not its size. The other quantities are unchecked. No measured shift was compared for Nb. Measured with Sc alone, in other stacks: −0.05 V for a whole film of its oxide, with fixed charge taken out (Adachi et al., ECS Transactions 11(4), 157, 2007).", "limits": "There is no silicon channel, gate metal or fixed charge, and the layer was put at the interface by hand. The potentials have no explicit long-range electrostatics. PET-MAD's energies favour large dipoles more than r²SCAN's do, so it probably exaggerates differences between layers. The slab's free faces can set its gap. The melt's height is fixed by an assumed volume for each oxide, which the added thickness mostly repeats.", "note": "This is one small glass. Its step scatters from glass to glass by 0.6 to 1.2 V, depending on the layer, so only the mean of many is a prediction. A state's shares are as the DFT code divides it among the atoms, and another division would give other shares.", "zero_of_the_shifts": "The blank only adds HfO₂ to HfO₂, which should shift nothing, yet its vacuum step lies 0.26 ± 0.05 V from that of the stack with no layer, for an unknown cause. So the zero of these shifts is unsure by about that much, and those from the blank were mostly more negative than the measured ones. This layer's mean shift is negative from the blank and positive from the stack with no layer, so the calculation doesn't show which way it moves a threshold.", "threshold_shift_of_all_cells_V": {"mean": -0.1, "standard_error": 0.065, "cells": 128, "mean_from_the_stack_with_no_layer": 0.164}, "r2SCAN": {"vacuum_step_hafnia_less_silica_eV": -1.021, "slab_gap_eV": 3.292, "highest_filled_state_shares": {"O": 0.95, "Si": 0.0, "Hf": 0.05, "Sc": 0.0, "Nb": 0.0}, "lowest_empty_state_shares": {"O": 0.32, "Si": 0.0, "Hf": 0.08, "Sc": 0.01, "Nb": 0.58}, "threshold_shift_V": -0.656, "largest_force_left_eV_per_angstrom": 0.464, "dopants": {"Nb": {"effective_coordination_number": 5.14, "oxygen_bond_angstrom": 1.951, "share_of_its_oxygens_on_Si": 0.1, "share_of_its_oxygens_on_Hf": 0.81}, "Sc": {"effective_coordination_number": 4.65, "oxygen_bond_angstrom": 2.077, "share_of_its_oxygens_on_Si": 0.47, "share_of_its_oxygens_on_Hf": 0.53}}, "Si_O_Si_bridges": 44, "oxygens_on_one_Si": 8, "O_O_bonds": 0}, "structure_from_the_learned_potentials": {"cell_angstrom": [10.5, 10.5, 29.0], "elements": "O O O O Si O O Si Si Si O O Si O O O O Si Si O O O O O Si Si O Si O O O O O Si Si Si O Si Si Si Si O O O O O O Si O O O O O O O O O O Si Si Si O O Si O O Si O O O Si O O O Hf O O Hf O O O Hf O O Hf O Hf Hf O O O O Hf Hf Hf O O O Hf Hf O O O O O O O Hf Hf Hf Hf O O Hf Hf O O O O Hf O O Hf Hf O Hf O Hf O O O Hf O O O O O O Hf O O O O O Sc Sc Nb Nb Sc O O O Nb O O O O O Sc O Nb O O O O O O O", "tags": "010010111110011101101110100110101000000001110010011010100001000001101110212112121222212221121112211222222211111112221111121121121212121222221211111111111111111111111111", "positions_angstrom": [[6.782, 2.084, 7.336], [6.744, 7.818, 10.168], [2.41, 1.189, 8.134], [6.141, 0.869, 5.097], [1.325, 7.105, 11.681], [6.708, 7.78, 6.365], [2.55, 5.38, 16.506], [1.618, 10.212, 11.918], [10.221, 5.45, 9.631], [6.253, 8.22, 11.691], [2.548, 0.565, 12.958], [4.824, 8.987, 5.217], [7.979, 6.825, 6.783], [4.965, 1.937, 11.805], [4.426, 6.078, 9.933], [0.789, 6.538, 10.238], [10.348, 5.186, 8.018], [2.618, 0.261, 9.431], [8.298, 7.521, 9.732], [9.706, 1.882, 7.739], [1.584, 0.669, 10.597], [5.326, 2.199, 17.224], [8.734, 5.963, 10.046], [5.014, 4.557, 7.533], [5.315, 0.601, 10.935], [10.426, 5.354, 6.403], [1.465, 5.712, 5.951], [10.345, 3.556, 11.979], [2.28, 9.246, 9.029], [2.702, 5.34, 8.229], [10.418, 4.049, 10.454], [10.083, 3.88, 5.846], [5.496, 4.74, 16.674], [9.359, 0.531, 8.573], [7.016, 2.098, 5.723], [4.957, 0.007, 5.825], [5.346, 5.989, 5.275], [6.513, 0.741, 8.193], [1.21, 9.049, 7.857], [5.143, 7.518, 5.885], [9.977, 2.309, 6.192], [4.934, 7.364, 12.1], [0.057, 10.236, 12.374], [9.488, 4.505, 12.996], [9.336, 6.486, 5.907], [7.905, 10.429, 8.212], [4.029, 0.144, 10.116], [2.366, 6.455, 7.102], [0.948, 1.643, 5.857], [5.824, 9.807, 11.737], [6.287, 1.112, 9.743], [7.331, 5.355, 6.972], [1.933, 8.654, 11.681], [8.602, 1.874, 5.383], [4.425, 3.576, 9.804], [1.222, 7.476, 7.647], [6.362, 3.542, 5.323], [3.753, 7.246, 6.748], [2.174, 0.802, 6.537], [4.144, 6.086, 11.547], [5.979, 4.816, 6.253], [10.334, 9.829, 8.132], [5.356, 10.391, 7.422], [4.13, 4.898, 8.85], [1.809, 9.721, 6.509], [2.608, 6.179, 11.998], [5.26, 3.459, 11.236], [3.577, 0.885, 5.717], [9.299, 0.785, 10.174], [6.825, 3.752, 11.426], [9.311, 0.676, 11.781], [8.545, 7.534, 8.103], [7.602, 5.64, 22.077], [0.79, 7.294, 18.219], [2.35, 6.759, 22.374], [9.275, 4.384, 19.983], [9.218, 3.603, 16.166], [9.352, 1.507, 22.375], [6.898, 9.126, 15.663], [7.6, 8.166, 21.885], [0.217, 6.999, 12.849], [4.1, 4.175, 23.474], [4.092, 2.919, 21.89], [5.85, 8.132, 23.837], [2.35, 1.51, 22.375], [9.24, 8.64, 14.785], [5.852, 6.758, 22.369], [4.099, 9.424, 23.472], [2.353, 5.325, 23.903], [9.282, 9.558, 19.893], [0.894, 4.821, 18.735], [0.597, 8.165, 21.887], [7.541, 8.466, 19.7], [9.244, 0.583, 18.499], [5.566, 5.569, 18.674], [5.853, 5.323, 23.897], [0.598, 2.916, 21.892], [4.123, 10.484, 18.289], [8.002, 7.471, 15.811], [5.851, 1.508, 22.373], [9.351, 2.88, 23.845], [2.348, 8.132, 23.843], [5.85, 0.072, 23.9], [2.351, 0.074, 23.901], [4.1, 0.393, 22.081], [7.6, 2.916, 21.889], [0.101, 2.183, 18.164], [7.063, 3.416, 16.518], [7.566, 3.312, 19.839], [9.429, 5.907, 18.478], [4.074, 8.487, 19.819], [3.693, 4.607, 18.619], [9.283, 0.898, 16.314], [0.6, 9.421, 23.472], [7.601, 9.42, 23.47], [9.351, 0.07, 23.902], [0.946, 3.637, 15.037], [7.589, 4.786, 18.152], [5.8, 9.567, 19.899], [0.444, 3.216, 19.881], [9.369, 7.07, 20.145], [7.601, 0.391, 22.083], [3.731, 3.618, 16.681], [2.252, 0.728, 18.564], [9.35, 8.129, 23.84], [0.624, 8.534, 19.787], [5.897, 7.047, 20.126], [7.602, 4.174, 23.47], [7.85, 5.742, 14.744], [9.35, 5.323, 23.899], [2.382, 9.594, 19.958], [0.601, 4.172, 23.476], [2.068, 1.893, 20.121], [5.849, 2.883, 23.841], [7.44, 10.111, 18.225], [0.601, 0.389, 22.082], [0.603, 5.638, 22.083], [2.349, 2.883, 23.847], [9.352, 6.757, 22.37], [4.092, 8.168, 21.887], [9.324, 1.784, 20.229], [4.1, 5.642, 22.082], [0.986, 1.152, 14.922], [7.016, 2.987, 14.625], [9.951, 5.15, 14.91], [8.154, 10.314, 14.837], [0.167, 2.318, 16.221], [2.134, 2.232, 13.855], [7.423, 4.321, 13.228], [1.395, 3.269, 12.463], [7.382, 7.807, 12.753], [7.819, 7.38, 17.982], [5.896, 0.747, 18.544], [4.05, 7.185, 18.227], [7.651, 2.11, 18.136], [2.315, 2.183, 17.097], [9.547, 2.185, 12.262], [0.592, 10.131, 18.267], [9.257, 8.391, 12.646], [4.623, 4.653, 12.195], [2.366, 6.078, 18.201], [9.681, 6.313, 16.486], [9.216, 8.48, 10.636], [2.387, 7.023, 20.223], [3.58, 2.942, 14.732], [5.933, 4.334, 20.085], [6.047, 1.654, 20.125], [8.218, 0.01, 12.765]]}, "structure_after_r2SCAN": {"cell_angstrom": [10.5, 10.5, 29.0], "elements": "O O O O Si O O Si Si Si O O Si O O O O Si Si O O O O O Si Si O Si O O O O O Si Si Si O Si Si Si Si O O O O O O Si O O O O O O O O O O Si Si Si O O Si O O Si O O O Si O O O Hf O O Hf O O O Hf O O Hf O Hf Hf O O O O Hf Hf Hf O O O Hf Hf O O O O O O O Hf Hf Hf Hf O O Hf Hf O O O O Hf O O Hf Hf O Hf O Hf O O O Hf O O O O O O Hf O O O O O Sc Sc Nb Nb Sc O O O Nb O O O O O Sc O Nb O O O O O O O", "tags": "010010111110011101101110100110101000000001110010011010100001000001101110212112121222212221121112211222222211111112221111121121121212121222221211111111111111111111111111", "positions_angstrom": [[6.782, 2.084, 7.336], [6.781, 7.802, 10.256], [2.41, 1.189, 8.134], [6.141, 0.869, 5.097], [1.288, 7.162, 11.724], [6.708, 7.78, 6.365], [2.141, 5.935, 15.899], [1.589, 10.307, 11.882], [10.209, 5.461, 9.606], [6.254, 8.199, 11.753], [2.647, 0.545, 12.849], [4.824, 8.987, 5.217], [7.979, 6.825, 6.783], [4.946, 1.921, 11.787], [4.393, 6.085, 9.946], [0.754, 6.514, 10.327], [10.348, 5.186, 8.018], [2.621, 0.253, 9.412], [8.314, 7.534, 9.738], [9.706, 1.882, 7.739], [1.559, 0.696, 10.53], [4.948, 2.715, 16.84], [8.736, 5.976, 10.045], [5.014, 4.557, 7.533], [5.302, 0.572, 10.942], [10.426, 5.354, 6.403], [1.465, 5.712, 5.951], [10.474, 3.63, 11.809], [2.288, 9.234, 9.024], [2.702, 5.34, 8.229], [10.413, 3.985, 10.256], [10.083, 3.88, 5.846], [5.23, 5.214, 16.115], [9.359, 0.531, 8.573], [7.016, 2.098, 5.723], [4.957, 0.007, 5.825], [5.346, 5.989, 5.275], [6.513, 0.741, 8.193], [1.21, 9.049, 7.857], [5.143, 7.518, 5.885], [9.977, 2.309, 6.192], [5.004, 7.264, 12.171], [0.029, 10.483, 12.365], [9.764, 4.744, 12.747], [9.336, 6.486, 5.907], [7.905, 10.429, 8.212], [4.018, 0.136, 10.112], [2.366, 6.455, 7.102], [0.948, 1.643, 5.857], [5.754, 9.758, 11.764], [6.291, 1.064, 9.757], [7.331, 5.355, 6.972], [1.776, 8.729, 11.646], [8.602, 1.874, 5.383], [4.392, 3.552, 9.763], [1.222, 7.476, 7.647], [6.362, 3.542, 5.323], [3.753, 7.246, 6.748], [2.174, 0.802, 6.537], [4.12, 6.066, 11.562], [5.979, 4.816, 6.253], [10.334, 9.829, 8.132], [5.356, 10.391, 7.422], [4.13, 4.898, 8.85], [1.809, 9.721, 6.509], [2.603, 6.294, 12.067], [5.218, 3.44, 11.194], [3.577, 0.885, 5.717], [9.337, 0.926, 10.136], [6.786, 3.73, 11.307], [9.282, 0.89, 11.722], [8.545, 7.534, 8.103], [7.308, 6.257, 21.482], [0.475, 7.844, 17.584], [2.056, 7.376, 21.778], [9.016, 4.955, 19.385], [9.277, 4.035, 15.547], [9.058, 2.125, 21.78], [6.511, 9.38, 15.1], [7.306, 8.783, 21.29], [0.226, 7.161, 12.976], [3.806, 4.793, 22.878], [3.798, 3.536, 21.295], [5.556, 8.749, 23.241], [2.056, 2.128, 21.78], [8.965, 9.086, 14.605], [5.558, 7.375, 21.773], [3.805, 10.042, 22.876], [2.059, 5.942, 23.308], [8.957, 10.107, 19.296], [0.646, 5.387, 18.16], [0.303, 8.783, 21.292], [7.236, 9.002, 19.061], [8.956, 1.138, 17.948], [5.388, 6.198, 18.012], [5.559, 5.941, 23.302], [0.304, 3.534, 21.297], [3.849, 10.916, 17.8], [7.593, 7.741, 15.077], [5.557, 2.125, 21.778], [9.057, 3.498, 23.25], [2.054, 8.75, 23.248], [5.556, 0.689, 23.305], [2.057, 0.691, 23.306], [3.806, 1.01, 21.486], [7.306, 3.533, 21.294], [-0.096, 2.665, 17.668], [6.972, 4.041, 15.846], [7.303, 3.87, 19.222], [9.175, 6.429, 17.878], [3.839, 9.103, 19.213], [3.426, 5.258, 18.019], [9.186, 1.3, 15.831], [0.306, 10.038, 22.877], [7.307, 10.038, 22.875], [9.057, 0.688, 23.307], [1.124, 3.879, 14.56], [7.4, 5.272, 17.525], [5.576, 10.157, 19.359], [0.187, 3.8, 19.304], [9.071, 7.644, 19.514], [7.307, 1.008, 21.488], [3.454, 4.18, 16.189], [2.003, 1.233, 18.122], [9.056, 8.746, 23.244], [0.326, 9.082, 19.187], [5.565, 7.653, 19.54], [7.308, 4.791, 22.875], [7.388, 5.496, 14.419], [9.056, 5.94, 23.304], [2.09, 10.138, 19.488], [0.307, 4.79, 22.881], [1.817, 2.478, 19.603], [5.555, 3.501, 23.246], [7.142, 10.654, 17.531], [0.307, 1.007, 21.487], [0.309, 6.255, 21.488], [2.055, 3.5, 23.252], [9.058, 7.374, 21.775], [3.798, 8.785, 21.292], [9.036, 2.374, 19.656], [3.806, 6.259, 21.487], [1.033, 1.381, 14.637], [7.101, 2.749, 14.34], [10.424, 5.608, 14.503], [7.745, 10.79, 14.602], [0.091, 2.668, 15.753], [2.286, 2.32, 13.6], [7.75, 4.069, 12.968], [1.51, 3.168, 12.081], [7.406, 7.87, 12.872], [7.356, 7.773, 17.38], [5.613, 1.322, 17.974], [3.762, 7.806, 17.592], [7.435, 2.662, 17.524], [2.124, 2.703, 16.686], [9.429, 2.423, 12.23], [0.342, 10.659, 17.77], [9.291, 8.688, 12.634], [4.5, 4.593, 12.122], [2.107, 6.696, 17.624], [9.338, 6.686, 15.832], [9.222, 8.516, 10.632], [2.08, 7.585, 19.59], [3.699, 3.126, 14.401], [5.702, 4.963, 19.417], [5.81, 2.243, 19.552], [8.107, 0.183, 12.533]]}, "run_times": ["melt and quench of 2 cells with the learned potential PET-MAD, 64 runs (168 atoms): 2,104 to 5,550 s each on 4 vCPUs (AMD EPYC, Intel Xeon).", "r²SCAN relaxation, 128 runs (168 atoms): 101 to 1,248 s each on 16 vCPUs (AMD EPYC, Intel Xeon).", "HSE06 single point, 4 runs (168 atoms): 422 to 907 s each on 16 vCPUs (AMD EPYC, Intel Xeon)."]}